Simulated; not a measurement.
{"material": "amorphous SiO₂/largely crystalline HfO₂ with an oxide layer of 50% Ag and 50% Ba", "family": "dipole layers between amorphous silica and largely crystalline hafnia", "design": {"dopant": "Ag", "codopant": "Ba", "share": 50}, "added_cations_1e14_per_cm2": {"Ag": 3.63, "Ba": 3.63}, "method": "Learned potentials made this structure. NEP89 quenched the two films, and PET-MAD relaxed them, and then, with every mass set to 25 u, melted the middle of the stack at 5000 K, held it at 3200 K for 4.5 ps, cooled it to 1400 K in 9 ps and then to 100 K, and relaxed it. r²SCAN at 500 eV (PAW, Γ point, dipole correction) then relaxed it for up to 12 steps, towards 0.12 eV/Å. Atoms tagged 0 stayed where the potentials put them, and those tagged 2 moved as one body. The undoped stacks' and crystalline oxides' values were calculated beforehand in the DFT code, with the same PAW files. A threshold shift is the vacuum step of a blank, which is the same stack with a layer of HfO₂, less this stack's.", "check_against_measurements": "This method missed its check: for six elements, differences between mean shifts were 0.32 V off, where 0.25 was allowed and predicting no change gives 0.44. That supports a large change's direction, and not its size. The other quantities are unchecked. No measured shift was compared for Ag. No measured shift was compared for Ba.", "limits": "There is no silicon channel, gate metal or fixed charge, and the layer was put at the interface by hand. The potentials have no explicit long-range electrostatics. PET-MAD's energies favour large dipoles more than r²SCAN's do, so it probably exaggerates differences between layers. The slab's free faces can set its gap. The melt's height is fixed by an assumed volume for each oxide, which the added thickness mostly repeats.", "note": "This is one small glass. Its step scatters from glass to glass by 0.6 to 1.2 V, depending on the layer, so only the mean of many is a prediction. A state's shares are as the DFT code divides it among the atoms, and another division would give other shares.", "zero_of_the_shifts": "The blank only adds HfO₂ to HfO₂, which should shift nothing, yet its vacuum step lies 0.26 ± 0.05 V from that of the stack with no layer, for an unknown cause. So the zero of these shifts is unsure by about that much, and those from the blank were mostly more negative than the measured ones.", "threshold_shift_of_all_cells_V": {"mean": -1.157, "standard_error": 0.089, "cells": 121, "mean_from_the_stack_with_no_layer": -0.899}, "r2SCAN": {"vacuum_step_hafnia_less_silica_eV": 0.775, "slab_gap_eV": 2.71, "highest_filled_state_shares": {"O": 0.43, "Si": 0.01, "Hf": 0.01, "Ba": 0.01, "Ag": 0.53}, "lowest_empty_state_shares": {"O": 0.57, "Si": 0.13, "Hf": 0.0, "Ba": 0.01, "Ag": 0.29}, "threshold_shift_V": -2.398, "largest_force_left_eV_per_angstrom": 0.111, "dopants": {"Ag": {"effective_coordination_number": 3.3, "oxygen_bond_angstrom": 2.316, "share_of_its_oxygens_on_Si": 0.93, "share_of_its_oxygens_on_Hf": 0.14}, "Ba": {"effective_coordination_number": 5.78, "oxygen_bond_angstrom": 2.715, "share_of_its_oxygens_on_Si": 0.77, "share_of_its_oxygens_on_Hf": 0.68}}, "Si_O_Si_bridges": 37, "oxygens_on_one_Si": 23, "O_O_bonds": 0}, "structure_from_the_learned_potentials": {"cell_angstrom": [10.5, 10.5, 29.0], "elements": "O Si O Si O O O Si Si Si Si O O O O O O O Si O O O O O O O O Si Si O O O Si Si Si Si O O O O O Si O Si Si O O Si O O O Si Si Si O O Si O O O O O O O O O O Si Si O O Si O O O O Hf O Hf O Hf O O O O O O O Hf O O O O Hf O Hf Hf Hf Hf Hf O O O O O O O O Hf Hf O O O O O O O O Hf Hf O O Hf O Hf O O Hf O Hf O Hf O O Hf O Hf O Hf Hf O Hf O O Ba Ag O O Ag Ag Ba O O Ba O O Ag Ba", "tags": "11100011011101111000110011011101001011001111000111100000000100000100000112211211111112122112122122112222121111211122211212222222211211212212112211111111111111", "positions_angstrom": [[2.155, 6.561, 13.795], [10.494, 2.935, 14.045], [5.996, 2.793, 9.339], [8.991, 2.382, 6.318], [5.299, 9.043, 7.217], [9.316, 6.219, 5.232], [9.131, 8.443, 16.587], [5.131, 8.19, 15.387], [4.609, 7.704, 7.8], [1.182, 8.64, 10.66], [6.958, 3.681, 10.392], [6.932, 7.828, 17.887], [9.418, 9.768, 7.58], [6.748, 7.902, 15.284], [7.172, 5.135, 9.711], [2.104, 7.309, 10.246], [4.129, 5.469, 9.471], [3.86, 3.095, 8.105], [1.38, 1.75, 6.677], [6.755, 5.609, 5.225], [9.057, 3.665, 14.36], [4.517, 7.894, 9.401], [10.026, 8.776, 5.231], [5.055, 3.831, 5.966], [4.076, 6.527, 11.788], [8.109, 2.315, 10.201], [8.08, 2.36, 7.672], [3.656, 6.811, 10.275], [7.227, 1.869, 17.103], [6.509, 1.735, 15.642], [10.437, 7.407, 7.43], [4.45, 7.003, 16.27], [5.292, 5.45, 5.898], [2.692, 6.386, 6.249], [2.585, 0.766, 9.442], [8.342, 5.941, 8.858], [6.511, 3.676, 11.895], [9.697, 5.608, 9.637], [0.071, 2.704, 6.59], [8.96, 0.892, 5.614], [2.086, 4.083, 9.779], [7.75, 7.561, 16.528], [1.781, 9.878, 9.75], [3.6, 6.328, 17.597], [9.948, 10.167, 6.081], [8.339, 5.241, 7.417], [8.464, 3.611, 5.399], [7.201, 1.787, 8.885], [4.525, 7.866, 13.897], [4.054, 5.121, 14.012], [1.085, 8.889, 12.205], [4.161, 2.634, 6.583], [5.199, 0.071, 7.732], [8.218, 5.172, 5.798], [0.951, 0.298, 6.079], [2.693, 2.35, 5.912], [10.4, 7.28, 5.799], [2.547, 5.174, 7.342], [3.906, 0.121, 8.71], [10.253, 8.535, 9.871], [8.208, 7.57, 8.699], [5.4, 6.366, 7.265], [3.919, 6.022, 5.215], [6.625, 0.3, 8.44], [1.715, 1.569, 8.24], [2.772, 1.489, 10.8], [4.995, 1.237, 6.606], [9.597, 8.398, 8.429], [3.162, 4.442, 8.67], [3.12, 7.67, 7.143], [1.366, 6.71, 5.397], [3.705, 6.582, 13.372], [3.106, 3.3, 19.37], [1.808, 9.811, 23.781], [1.809, 6.313, 23.785], [10.36, 4.473, 18.027], [1.598, 4.654, 19.157], [1.807, 2.811, 23.781], [2.149, 8.135, 19.664], [2.474, 5.203, 17.039], [1.858, 1.457, 16.387], [8.24, 9.566, 19.642], [3.353, 1.14, 17.599], [0.827, 6.253, 20.139], [5.022, 1.316, 13.341], [4.213, 4.564, 21.772], [0.413, 9.026, 19.391], [9.463, 4.569, 21.77], [2.959, 8.062, 23.357], [0.382, 5.703, 15.43], [5.625, 10.207, 20.113], [9.467, 8.061, 21.772], [0.49, 0.137, 16.929], [2.956, 1.062, 23.354], [6.734, 1.064, 21.968], [9.498, 4.575, 16.215], [0.373, 9.811, 22.252], [5.624, 6.313, 22.256], [9.648, 9.73, 18.046], [7.35, 7.597, 19.792], [9.46, 1.068, 21.769], [1.488, 4.564, 21.967], [9.5, 9.815, 23.72], [9.498, 2.816, 23.721], [5.803, 6.322, 20.205], [9.501, 6.313, 23.727], [2.502, 0.36, 14.932], [3.32, 2.874, 15.379], [7.274, 0.864, 19.746], [9.148, 4.211, 19.716], [6.738, 4.565, 21.966], [8.357, 0.833, 17.727], [5.444, 2.68, 20.212], [4.924, 5.199, 17.806], [4.21, 1.063, 21.771], [7.06, 6.313, 23.784], [4.25, 9.814, 23.729], [10.235, 1.472, 13.499], [4.502, 1.084, 15.133], [8.205, 1.064, 23.353], [8.481, 6.104, 19.583], [4.25, 6.311, 23.725], [8.21, 8.062, 23.356], [1.493, 8.063, 21.965], [2.956, 4.561, 23.355], [7.057, 2.815, 23.782], [6.74, 8.062, 21.967], [5.62, 2.814, 22.255], [7.059, 9.812, 23.782], [4.077, 1.028, 19.482], [8.046, 2.677, 19.928], [5.621, 9.812, 22.256], [1.15, 3.85, 13.312], [2.937, 9.942, 19.857], [0.37, 2.814, 22.252], [3.247, 6.025, 19.348], [8.208, 4.564, 23.355], [1.484, 1.062, 21.965], [2.118, 4.738, 15.016], [0.372, 6.314, 22.256], [0.402, 3.248, 20.138], [4.74, 4.519, 19.664], [4.215, 8.069, 21.774], [4.247, 2.813, 23.724], [7.581, 1.622, 13.134], [1.808, 9.293, 7.562], [6.05, 1.456, 18.175], [8.125, 6.008, 16.29], [10.456, 3.464, 9.382], [0.496, 5.272, 11.482], [3.849, 3.317, 11.974], [4.909, 9.71, 15.748], [2.677, 7.739, 17.797], [0.985, 8.55, 14.875], [0.633, 3.036, 15.643], [7.893, 3.354, 17.104], [1.657, 0.651, 12.592], [5.965, 4.599, 15.592]]}, "structure_after_r2SCAN": {"cell_angstrom": [10.5, 10.5, 29.0], "elements": "O Si O Si O O O Si Si Si Si O O O O O O O Si O O O O O O O O Si Si O O O Si Si Si Si O O O O O Si O Si Si O O Si O O O Si Si Si O O Si O O O O O O O O O O Si Si O O Si O O O O Hf O Hf O Hf O O O O O O O Hf O O O O Hf O Hf Hf Hf Hf Hf O O O O O O O O Hf Hf O O O O O O O O Hf Hf O O Hf O Hf O O Hf O Hf O Hf O O Hf O Hf O Hf Hf O Hf O O Ba Ag O O Ag Ag Ba O O Ba O O Ag Ba", "tags": "11100011011101111000110011011101001011001111000111100000000100000100000112211211111112122112122122112222121111211122211212222222211211212212112211111111111111", "positions_angstrom": [[2.452, 7.029, 13.919], [10.607, 3.393, 14.002], [5.998, 2.808, 9.326], [8.991, 2.382, 6.318], [5.299, 9.043, 7.217], [9.316, 6.219, 5.232], [9.332, 8.902, 16.644], [5.373, 8.575, 15.295], [4.609, 7.704, 7.8], [1.166, 8.749, 10.7], [6.952, 3.715, 10.369], [7.081, 8.368, 17.879], [9.418, 9.768, 7.58], [7.004, 8.373, 15.281], [7.148, 5.162, 9.669], [2.095, 7.417, 10.286], [4.058, 5.508, 9.514], [3.86, 3.095, 8.105], [1.38, 1.75, 6.677], [6.755, 5.609, 5.225], [9.176, 4.121, 14.31], [4.516, 7.926, 9.382], [10.026, 8.776, 5.231], [5.055, 3.831, 5.966], [4.155, 6.741, 11.766], [8.127, 2.369, 10.181], [8.08, 2.36, 7.672], [3.633, 6.892, 10.283], [7.386, 2.337, 17.076], [6.648, 2.146, 15.63], [10.437, 7.407, 7.43], [4.63, 7.437, 16.185], [5.292, 5.45, 5.898], [2.692, 6.386, 6.249], [2.62, 0.825, 9.459], [8.342, 5.941, 8.858], [6.53, 3.776, 11.869], [9.698, 5.599, 9.626], [0.071, 2.704, 6.59], [8.96, 0.892, 5.614], [2.041, 4.07, 9.727], [7.948, 8.032, 16.57], [1.757, 9.976, 9.771], [3.784, 6.816, 17.546], [9.948, 10.167, 6.081], [8.339, 5.241, 7.417], [8.464, 3.611, 5.399], [7.2, 1.797, 8.888], [4.937, 8.127, 13.768], [4.236, 5.425, 13.974], [1.037, 9.081, 12.221], [4.161, 2.634, 6.583], [5.199, 0.071, 7.732], [8.218, 5.172, 5.798], [0.951, 0.298, 6.079], [2.693, 2.35, 5.912], [10.4, 7.28, 5.799], [2.547, 5.174, 7.342], [3.906, 0.121, 8.71], [10.258, 8.572, 9.865], [8.208, 7.57, 8.699], [5.4, 6.366, 7.265], [3.919, 6.022, 5.215], [6.625, 0.3, 8.44], [1.715, 1.569, 8.24], [2.897, 1.565, 10.792], [4.995, 1.237, 6.606], [9.597, 8.398, 8.429], [3.162, 4.442, 8.67], [3.12, 7.67, 7.143], [1.366, 6.71, 5.397], [3.952, 6.908, 13.37], [3.295, 3.806, 19.334], [1.971, 10.365, 23.746], [1.972, 6.868, 23.751], [10.532, 4.998, 17.991], [1.776, 5.164, 19.123], [1.969, 3.365, 23.747], [2.355, 8.66, 19.63], [2.652, 5.692, 16.99], [1.995, 1.911, 16.338], [8.418, 10.118, 19.661], [3.553, 1.633, 17.492], [1.014, 6.779, 20.09], [5.13, 1.653, 13.374], [4.376, 5.118, 21.737], [0.622, 9.566, 19.387], [9.625, 5.123, 21.736], [3.122, 8.616, 23.322], [0.534, 6.149, 15.378], [5.812, 10.764, 20.088], [9.629, 8.615, 21.738], [0.626, 0.632, 16.931], [3.118, 1.616, 23.319], [6.896, 1.618, 21.934], [9.657, 5.033, 16.186], [0.536, 10.366, 22.217], [5.786, 6.867, 22.221], [9.811, 10.236, 18.072], [7.504, 8.169, 19.79], [9.622, 1.622, 21.734], [1.651, 5.118, 21.932], [9.662, 10.37, 23.685], [9.66, 3.37, 23.687], [5.971, 6.865, 20.17], [9.664, 6.867, 23.693], [2.624, 0.756, 14.93], [3.416, 3.289, 15.292], [7.458, 1.43, 19.758], [9.327, 4.796, 19.694], [6.9, 5.119, 21.931], [8.512, 1.319, 17.704], [5.644, 3.223, 20.178], [5.105, 5.686, 17.762], [4.372, 1.617, 21.737], [7.223, 6.867, 23.75], [4.413, 10.368, 23.695], [10.377, 1.934, 13.429], [4.644, 1.481, 15.174], [8.367, 1.618, 23.319], [8.65, 6.691, 19.555], [4.413, 6.865, 23.69], [8.372, 8.616, 23.321], [1.656, 8.617, 21.931], [3.118, 5.115, 23.321], [7.22, 3.369, 23.748], [6.903, 8.616, 21.933], [5.782, 3.368, 22.221], [7.222, 10.366, 23.748], [4.263, 1.576, 19.417], [8.225, 3.26, 19.853], [5.784, 10.366, 22.222], [1.26, 4.318, 13.259], [3.152, 10.468, 19.771], [0.533, 3.368, 22.218], [3.428, 6.536, 19.292], [8.37, 5.118, 23.32], [1.647, 1.617, 21.93], [2.292, 5.172, 15.006], [0.535, 6.868, 22.221], [0.567, 3.799, 20.109], [4.936, 5.054, 19.638], [4.378, 8.623, 21.74], [4.41, 3.367, 23.689], [7.716, 1.87, 13.179], [1.796, 9.288, 7.644], [6.211, 1.984, 18.161], [8.3, 6.472, 16.356], [10.455, 3.336, 9.579], [0.346, 5.333, 11.471], [3.838, 3.483, 12.069], [5.05, 10.083, 15.623], [2.861, 8.24, 17.731], [1.167, 8.884, 15.061], [0.756, 3.48, 15.589], [8.054, 3.814, 17.018], [1.724, 0.824, 12.636], [6.169, 5.04, 15.556]]}, "run_times": ["melt and quench of 2 cells with the learned potential PET-MAD, 64 runs (158 atoms): 1,926 to 5,491 s each on 4 vCPUs (AMD EPYC, Intel Xeon).", "r²SCAN relaxation, 122 runs (158 atoms): 113 to 1,238 s each on 16 vCPUs (AMD EPYC, Intel Xeon).", "HSE06 single point, 3 runs (158 atoms): 436 to 869 s each on 16 vCPUs (AMD EPYC, Intel Xeon)."]}